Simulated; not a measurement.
{"formula": "SrSnF4", "space_group": "P4/nmm", "property": "point defect", "of": {"defect": "F vacancy", "site_is_one_of": [["F", "2a", 0.75, 0.25, 0], ["F", "2c", 0.25, 0.25, 0.8291], ["F", "4f", 0.75, 0.25, 0.303]]}, "method": {"name": "r²SCAN+rVV10 supercell at one k-point, searched from several starting structures in PBEsol, corrected for its size, and set against HSE06's band edges", "program": "VASP 6.6.1, with our DFT code for the band edges and the permittivity, and pydefect 0.10.1 for the correction", "known_error": "Seven anion vacancies' levels were 0.6 eV from measured ones on average; formation energies were 0.5 eV off for Schottky and Frenkel pairs, nearly all in halides, and a like calculation of neutral oxygen vacancies was 0.8 eV off."}, "notes": ["Charges from +1 to −1 were calculated, in a supercell of 60 atoms whose images lie 9.5 Å apart. There, at one mean-value k-point, away from Γ, VASP relaxed five defect structures with PBEsol, and then, with r²SCAN+rVV10, the best at each charge that the defect held. A relaxation stops, often at its first step in the second functional, once it is predicted to gain under 4 meV more in the first or 8 meV in the second, and that gain is counted. One that runs out of steps may have up to 50 meV left. The size correction (after Kumagai and Oba) uses a static permittivity of 8 to 30 by axis.", "The remaining notes are on the crystal's structure and ground state.", "The gap of a halide in r²SCAN+rVV10 is typically 25 to 35% too narrow, by our tests."], "caution": "Some of these results are doubtful; see the notes after them.", "structure": {"origin_choice": 2, "cell": {"a": 4.232, "c": 10.268}, "sites": [["Sr", "2c", 0.25, 0.25, 0.1224], ["Sn", "2c", 0.25, 0.25, 0.628], ["F", "2a", 0.75, 0.25, 0], ["F", "2c", 0.25, 0.25, 0.8291], ["F", "4f", 0.75, 0.25, 0.303]], "relaxed_in": "r²SCAN+rVV10", "starting_structure": "a calculated one from the Materials Cloud three-dimensional crystals database, as copied in the data set Massive Atomic Diversity"}, "values": {"stable_charges": null, "transition_levels": null, "formation_energy_with_fermi_level_at_valence_band_top_eV": null, "formation_energy_with_fermi_level_in_mid_gap_eV": null}, "ground_state": {"method": "r²SCAN+rVV10", "program": "our DFT code", "energy_above_hull_meV_per_atom": 15, "magnetic_order": "none"}, "notes_on_the_results": {"notes": ["The band edges are HSE06's, by our DFT code, 4.3 eV apart. Aligned by the mean electrostatic potential, HSE06's valence-band top lies 0.43 eV below r²SCAN+rVV10's, and its conduction-band bottom 0.19 eV above r²SCAN+rVV10's, whose gap is 3.67 eV with the supercell's settings. These values leave out spin–orbit coupling, which narrows the ground state's gap by 0.02 eV. Unless it is said below, a deep level stays put while those edges move, so its depth changes by that edge's shift.", "The defect's levels aren't settled, since at a charge of +1 and −1 the whole cell rearranged. Started from the same rearrangement, the perfect supercell falls by 1.27 eV in PBEsol, so at the search's rough settings the crystal itself isn't stable.", "These further numbers aren't settled. States at a charge of +1 and −1 aren't counted, since the whole cell rearranged. If they are counted, then by r²SCAN+rVV10's own states, at +1 and −1, (+1/−1) lies 1.35 eV below the conduction-band bottom. A rearranged cell's energy may include the 1.27 eV that the perfect supercell gains too. The formation energy in mid-gap is then −0.09 eV, under the conditions of growth that favour the defect most.", "The remaining notes are on the crystal's structure and ground state.", "Learned potentials relaxed some other structures of this formula and put them higher, and DFT didn't calculate them, so one may still be lower."]}, "run_times": {"this_property": ["Our DFT code, r²SCAN single point, 2 runs (12 atoms): 9 s (64 k-points) and 14 s (196 k-points) on 4 vCPUs (AMD EPYC).", "Our DFT code, r²SCAN single point with band energies, 4 runs (12 atoms, 64 k-points): from 7 s (bands at 21 k-points) to 15 s (bands at 60 k-points) on 4 vCPUs (AMD EPYC), summing to 40 s.", "Our DFT code, HSE06 single point with band energies (12 atoms, 36 k-points, bands at 1 k-point): 23 s on 16 vCPUs (AMD EPYC).", "Our DFT code, r²SCAN single point with band energies (12 atoms, 147 k-points, bands at 4 k-points): 11 s on 4 vCPUs (AMD EPYC).", "Our DFT code, r²SCAN DFPT Γ-point phonons, permittivity and Born charges with their ground state (12 atoms, 64 k-points, further k-points of its own for the field's response): 20 s on 16 vCPUs (AMD EPYC).", "pydefect, finite-size charge corrections, 8 runs: 2 to 3 s each on 4 vCPUs (AMD EPYC), summing to 18 s.", "Its runs, timed or not, include those on the perfect crystal, and any on an element, but not those behind its hull of competing phases."]}}